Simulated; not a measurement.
{"formula": "Y5MgZn4", "space_group": "P4/mmm", "property": "surface energy and work function", "of": {"face": "(0 0 1)", "terminations": ["Mg, with Y at 2.18 Å beneath it as cut", "Y, with Zn at 1.70 Å beneath it as cut"]}, "method": {"name": "r²SCAN on a slab", "program": "dft", "known_error": "In our r²SCAN tests, work functions were 0.2 eV too low on average and up to 0.7 (37 faces of 16 crystals), and five elements' mean surface energies within 21% of measurement; compounds' are untested."}, "notes": ["The surface stress is rough: in our test on one face of a metal, it went from 0.8 to 1.9 N/m with the mesh and the thickness.", "The cut breaks 31.2 Y–Mg (3.34 Å) bonds per nm², for the two new faces together.", "The slab's two sides differ, so its energy and stress are their means, and any pair of numbers is in the order of the terminations.", "The slab is bare and stoichiometric. A learned potential (PET-OMat) chose its cut and starting positions, from which r²SCAN relaxed it, with its middle held. A reconstruction may have been missed, and no other thickness was tried."], "structure": {"cell": {"a": 3.579, "c": 18.472}, "sites": [["Y", "1a", 0, 0, 0], ["Y", "2g", 0, 0, 0.1917], ["Y", "2g", 0, 0, 0.3818], ["Mg", "1d", 0.5, 0.5, 0.5], ["Zn", "2h", 0.5, 0.5, 0.0961], ["Zn", "2h", 0.5, 0.5, 0.2897]], "relaxed_in": "r²SCAN", "starting_structure": "a calculated one from the Alexandria database", "slab": {"atoms": 10, "thickness_A": 18.5, "surface_cell": {"a": 3.58, "b": 3.58, "gamma": 90.0}}}, "values": {"mean_surface_energy_J_per_m2": 0.96, "work_function_eV": [3.32, 3.11], "mean_tensile_surface_stress_averaged_over_directions_N_per_m": 1.3, "outer_atoms_move_out_from_slab_middle_A": [{"Mg": 0.05}, {"Y": -0.07}]}, "ground_state": {"method": "r²SCAN", "program": "dft", "energy_above_hull_meV_per_atom": 0, "magnetic_order": "none"}, "run_times": {"this_property": ["The learned potential PET-OMat, first guess at the structure, which DFT may not use (10 atoms): 9 s on 4 vCPUs (AMD EPYC).", "The learned potential PET-OMat, screening and relaxations of candidate slabs, 3 runs (at most 112 atoms): from 20 s (1 face) to 3.9 min (15 faces) on 16 vCPUs (AMD EPYC), summing to 5.3 min.", "r²SCAN relaxation in a fixed cell, 4 runs (cell with vacuum): from 7 s (10 atoms, 121 k-points, 4 steps) to 2.3 min (30 atoms, 22 k-points, 5 steps) on 16 vCPUs, summing to 5.3 min.", "r²SCAN single point (10 atoms, 256 k-points, cell with vacuum): 50 s on 4 vCPUs (Intel Xeon).", "r²SCAN single point, 6 runs: from 17 s (10 atoms, 1,024 k-points) to 81 s (30 atoms, 48 k-points, cell with vacuum) on 16 vCPUs, summing to 3.8 min.", "Together these used 3.9 vCPU-hours.", "These runs were for 4 cuts of its faces together."]}}